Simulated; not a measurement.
{"formula": "Bi2O2(SeO3)", "space_group": "Aem2", "property": "the electronic and static permittivities, Born charges and optical vibrations at Γ", "method": {"name": "the dielectric response, starting from the crystal as relaxed in PBE0", "program": "our DFT code", "run_in": "PBE0", "by_quantity": ["birefringence: PBE0, of the electrons alone, at long wavelengths; in size", "refractive index: PBE0, of the electrons alone, at long wavelengths"], "in_general": "Perturbation theory gives the electronic permittivity and, except in most magnets, the Born charges. Where it can't take the ground state's functional, another stands in. Harmonic vibrations give the ions' part. Against measurements, r²SCAN's electronic permittivity was typically 5% off (HSE06's 2%), at worst 31% high or 66% low, and the top frequency 3%. Across 120 crystals, r²SCAN's static permittivity was typically 4% off below 20, and 21% above. Our DFT code gives the electrons' response and force constants. A repeat uses VASP. Our own scripts take slopes where runs give only forces or Berry phases, impose symmetry and sum rules, find the modes, and apply Gonze and Lee's formulas.", "caveats": ["Our DFT code calculated the response to a field and the vibrations at Γ by perturbation theory in PBE0, for the relaxed crystal. The force constants come from a coarser k-mesh than usual, and are corrected by the change that r²SCAN shows between the two. The field's k-mesh was a little too coarse. So the response is corrected by two thirds of the change that r²SCAN shows from that mesh to a converged one, since HSE06's electronic permittivity changed by about that share in our tests.", "Those differ slightly, which adds to the error of any difference between the runs, and can by itself fail a check."]}, "caution": "Some of these results are doubtful; see the notes after them.", "values": {"electronic_permittivity": 4.24, "static_permittivity": null, "refractive_index": 2.06, "birefringence": 0.128, "lowest_optical_vibration_at_Γ_in_cm⁻¹": 13, "highest_vibration_at_Γ_without_the_longitudinal_shift_in_cm⁻¹": 851, "highest_vibration_at_Γ_with_the_longitudinal_shift_in_cm⁻¹": 854}, "structure": {"cell": {"a": 11.652, "b": 16.47, "c": 5.498}, "sites": [["Bi", "4c", 0.1199, 0.25, 0], ["Bi", "4c", 0.3707, 0.25, 0.4604], ["Bi", "8d", 0.1066, 0.0851, 0.4524], ["Se", "8d", 0.3537, 0.0895, 0.9569], ["O", "4a", 0, 0, 0.2502], ["O", "4c", 0.2024, 0.25, 0.351], ["O", "8d", 0.0161, 0.1602, 0.1783], ["O", "8d", 0.2322, 0.0559, 0.089], ["O", "8d", 0.2959, 0.1567, 0.7547], ["O", "8d", 0.4136, 0.151, 0.1695]], "relaxed_in": "PBE0", "starting_structure": "a measured one from the Crystallography Open Database"}, "notes_on_the_results": {"notes": ["Our DFT code calculated the response to a field and the vibrations at Γ by perturbation theory in PBE0, for the relaxed crystal. The force constants come from a coarser k-mesh than usual, and are corrected by the change that r²SCAN shows between the two. The field's k-mesh was a little too coarse. So the response is corrected by two thirds of the change that r²SCAN shows from that mesh to a converged one, since HSE06's electronic permittivity changed by about that share in our tests. Uncorrected, its mean is 4.19.", "Electronic permittivity ε∞, with the ions held: 3.97 along a, 4.25 along b and 4.50 along c, with a mean of 4.24. Well below the gap and above the vibrations, the mean gives a refractive index of 2.060, and the birefringence is 0.128. Light that passes straight through the layers has indices of 2.063 and 2.121, which differ by 0.059.", "Born charges in e, as means over directions, with their range over an element's sites: Bi +3.84 to +4.53, Se +2.92, O −2.66 to −2.07.", "The static permittivity is too unsure to count as a result. A polar vibration, at 13 cm⁻¹, is too near zero to tell whether the crystal would distort, since for such a vibration a real frequency under 20 cm⁻¹ can't be told from an imaginary one. As calculated, the static permittivity would be 11.6 along a, 244 along b and 32.5 along c, with a mean of 96.0. The polar vibrations' mean frequency, weighted by what each adds and taken over inverse squares, is only roughly 14 cm⁻¹.", "Optical vibrations at Γ, without the longitudinal shift, run from 13 to 851 cm⁻¹, and number 93. The lowest one's kinetic energy is 66% Bi and 25% O, and the highest one's 90% O and 10% Se. With the field that a long polar wave brings, the highest frequency in any direction is 854 cm⁻¹."], "on_the_method": {"caveats": ["The static permittivity is too unsure to count as a result. A polar vibration, at 13 cm⁻¹, is too near zero to tell whether the crystal would distort, since for such a vibration a real frequency under 20 cm⁻¹ can't be told from an imaginary one."]}}, "run_times": {"this_calculation": ["Our DFT code, PBE0 DFPT Γ-point phonons with their ground state (32 atoms, 6 k-points): 94 min on 16 vCPUs (Intel Xeon).", "Our DFT code, r²SCAN DFPT Γ-point phonons with their ground state, 2 runs (32 atoms): 52 s (6 k-points) and 4.3 min (24 k-points) on 16 vCPUs.", "Our DFT code, PBE0 single point (32 atoms, 6 k-points): 47 s on 16 vCPUs (Intel Xeon).", "Our DFT code, PBE0 DFPT permittivity and Born charges with their ground state (32 atoms, 6 k-points): 10 min on 16 vCPUs (AMD EPYC).", "Our DFT code, r²SCAN DFPT permittivity and Born charges with their ground state (32 atoms, 6 k-points): 2.7 min on 16 vCPUs (Intel Xeon).", "Our DFT code, r²SCAN DFPT permittivity and Born charges with their ground state (32 atoms, 24 k-points, further k-points of its own for the field's response): 1.7 min on 16 vCPUs (Intel Xeon).", "Together these used 30 vCPU-hours."]}}